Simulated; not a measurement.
{"formula": "LiAcNH", "space_group": "P4/nmm", "property": "elastic stiffness", "method": {"name": "r²SCAN, from the stresses under strains of about 1% with the atoms relaxed, at 0 K", "program": "dft", "known_error": "In our tests of r²SCAN on semiconductors and insulators without moments, the bulk modulus was typically 6% from the measured one (167 crystals), and the shear modulus 4%, mostly too high (57)."}, "notes": ["The constants are the independent ones, in Voigt's notation, with x along a and y in the plane of a and b.", "The first three moduli are a polycrystal's, as Hill's means of Reuss's and Voigt's bounds, and they give the sound speeds and the Debye temperature. The hydrostatic bulk modulus is a single crystal's, in the limit of zero pressure. The minimum conductivity is Cahill's estimate of what vibrations alone would carry in the same solid fully disordered, at high temperature, and isn't the crystal's.", "An elastically stable crystal can still have unstable vibrations.", "The values leave out spin–orbit coupling.", "The remaining notes are on the crystal's structure and ground state.", "With spin–orbit coupling a gap in r²SCAN is usually too narrow, so it needn't be nearer the real one than the gap without."], "structure": {"origin_choice": 2, "cell": {"a": 3.859, "c": 7.743}, "sites": [["Li", "2c", 0.25, 0.25, 0.0931], ["Ac", "2c", 0.25, 0.25, 0.6743], ["N", "2c", 0.25, 0.25, 0.3552], ["H", "2a", 0.75, 0.25, 0]], "relaxed_in": "r²SCAN", "starting_structure": "a calculated one from the Alexandria database"}, "values": {"bulk_modulus_GPa": 69.6, "shear_modulus_GPa": 45.4, "young_modulus_GPa": 112, "poisson_ratio": 0.23, "elastically_stable": true, "elastic_constants_GPa": {"C11": 147, "C12": 60.9, "C13": 22.8, "C33": 129, "C44": 32.9, "C66": 66.6}, "density_g_per_cm3": 7.17, "hydrostatic_bulk_modulus_GPa": 68.7, "bulk_modulus_bounds_GPa": [68.7, 70.6], "shear_modulus_bounds_GPa": [43.3, 47.5], "universal_anisotropy_index": 0.52, "bulk_over_shear_modulus": 1.53, "young_moduli_along_x_y_z_GPa": [120, 120, 124], "linear_compressibilities_along_x_y_z_per_TPa": [4.13, 4.13, 6.3], "longitudinal_sound_speed_km_per_s": 4.26, "transverse_sound_speed_km_per_s": 2.52, "mean_sound_speed_km_per_s": 2.79, "debye_temperature_K": 341, "minimum_lattice_thermal_conductivity_W_per_m_K": 0.87}, "ground_state": {"method": "r²SCAN", "program": "dft", "energy_above_hull_meV_per_atom": 0, "magnetic_order": "none"}, "notes_on_the_results": {"notes": ["The remaining notes are on the crystal's structure and ground state.", "At its size, the gap in r²SCAN is typically 20 to 40% too narrow, by our tests, and can be under half the real one."]}, "run_times": {"this_property": ["r²SCAN relaxation in a fixed cell for the elastic constants, 4 runs (8 atoms, 432 k-points, 7 steps): 21 s to 2.1 min each on 16 vCPUs (Intel Xeon), summing to 3.9 min.", "r²SCAN relaxation in a fixed cell for the elastic constants (8 atoms, 432 k-points, 1 step): 19 s on 4 vCPUs (Intel Xeon).", "Together these used 63 vCPU-minutes."]}}